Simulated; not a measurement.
{"property": "formation energy and charge levels of a defect in a 2D semiconductor or insulator", "host": "monolayer WS₂ (2H) under 2% biaxial tension", "formula": "WS2", "defect": "Au on a site of S", "symbol": "Au_S", "series": ["Atoms on a site of S, in monolayer WS₂ under 2% biaxial tension, with what is put in changing", "Au_S in monolayer WS₂, with the biaxial strain changing"], "method": "Plane-wave PAW DFT in our DFT code, on a free-standing monolayer that repeats only in its plane, with no symmetry and no vibrations. r²SCAN+rVV10 made 65 rough relaxations in a cell of 48 sites at one k-point, from different sites, remade bonds, random moves and net spins, and from the lowest neutral shapes among 120 relaxations in a learned potential. The search had no starts from the learned potential PET-MAD. In 3,051 other cases its starts gave a neutral form over 0.1 eV (4% of a typical gap) below the other first starts' in 1.0%, and such a form of another defect in 2.4%. That test covered only neutral states. r²SCAN+rVV10 relaxed the lowest few at each charge in the main cell of 108 sites at Γ, and HSE06, which has no dispersion here, relaxed the lowest few of those, and each charge's shape at the next. r²SCAN+rVV10 also tried HSE06's lowest. rev-vdW-DF2 relaxed only r²SCAN+rVV10's lowest, or failing that HSE06's. Each of these three functionals has its own lattice, which is strained and held. Forces were brought under 0.025 eV/Å. The charges from −2 to +2 were tried. The screened hybrid is a single point on HSE06's structure. It is r²SCAN with a share of exact exchange that follows the sheet's calculated screening, from 6% at short range to 100% at long range. Spin–orbit coupling is only in the values that name it, which are single points with any moment along the normal. Each listed charge's lowest state in the main cell was tested by our DFT code's search for lower electronic states. A charged cell is corrected to a lone defect by our own form of the dielectric-slab correction (after Komsa and others, Phys. Rev. X 4, 031044), with r²SCAN+rVV10's static polarisabilities and the far atoms' potentials.", "lab_check_and_known_error": "This kind missed its lab check for levels, sites and ionisation energies, and passed it for the type of doping. The levels were measured by tunnelling in Mo and W dichalcogenides on substrates, while these sheets are free, and are themselves uncertain by 0.1 to 0.35 eV. With spin–orbit shifts added, HSE06's one-electron levels missed 21 measured depths by 0.30 eV on average (14% of the gap, against a mark of 10%), mostly by being shallower, and ordered 87% of clearly different pairs rightly. Its charge transition levels missed 12 by 0.29 eV (15%), the screened hybrid's by 0.27 (14%), and both ordered only 55% rightly. HSE06 had the measured type of doping in 24 of 26 cases, and the site, shape or spin in 10 of 14, some of them measured on thicker crystals, and two hosts' ionisation energies missed by 3% on average. Before doubtful measurements were set aside those were 25 of 29, 10 of 15 and, for three hosts, 6%. No formation energy was checked against a measurement. In r²SCAN+rVV10, and mostly in Mo and W dichalcogenides, a cell about twice as large moved formation energies and levels by 0.02 eV on average (under 1% of the mean energy or gap), though a shallow carrier's can move by 0.2. In that functional VASP repeated 49 formation energies to 0.02 eV on average (0.7% of their mean size), and 99 levels to under 0.01 eV (0.3% of the gap). In 59 cases from across this kind, a search with three times the starts found an HSE06 state that was over 0.1 eV lower (4% of a typical gap) at 10 of 195 charges, by up to 0.85 eV, though at none in a Mo or W dichalcogenide.", "definitions": "A defect counts as named while its guests stay near their sites and no other atom leaves its own by most of a bond. Other defects of the same atoms, such as swaps, weren't searched in full. Charge transition levels are thermodynamic, between the lowest shapes and spins found at each charge, and include the weakly screened energy of charging a sheet in vacuum. Of the band gaps, only the screened hybrid's and G₀W₀'s have that energy too, so a level just beyond another method's edge (a negative depth) can be inside a free sheet's gap. The screened hybrid's depths can be a few tenths of an eV too large, as its gap is mostly wider than G₀W₀'s and lacks spin–orbit coupling. A substrate or a dielectric would narrow the gap, and make donors and acceptors shallower. A carrier spreads over the cell if its mean weight on the outer half of the atoms is over 60% of that on all. A charge that is only such a carrier isn't counted, and a method that doesn't hold a charge has no value for its levels. A defect that is positive at mid-gap acts as a donor, and one that is negative as an acceptor, while a neutral one may still be a deep trap. There two charges are given where a level lies within 0.1 eV, and a neutral defect's spread carrier counts as given up. The screening length is 2π times the in-plane polarisability. One-electron levels are Kohn–Sham eigenvalues above that method's valence band, aligned by the far atoms with no charge correction. They're among the ten bands on either side of the last filled one, less those that spread over the cell. Without spin or spin–orbit coupling each holds two electrons. HSE06's solid reservoirs have r²SCAN+rVV10's cells, which are scaled to its own minimum unless they hold layers, chains or molecules. In a limit that is rich in one of the host's elements, the monolayer sets the other's, and no further compound is considered. A method in which the monolayer is unstable against its elements has no such limits. Heights count from the bent sheet, and nearest atoms are in Å from the defect's middle, with z along the normal. Moments are Hirshfeld's. A small v is a vacancy.", "notes": ["At the charge +2, r²SCAN+rVV10 didn't hold a further hole at the defect.", "At the charge -2, HSE06 didn't hold a further electron at the defect.", "In HSE06 the charge -1 is stable over less than 0.15 eV, which is within the method's error."], "host_values": {"lattice_constants_Å": {"HSE06": [3.222], "r²SCAN+rVV10": [3.233], "rev-vdW-DF2": [3.237]}, "bonds_in_HSE06_Å": {"W–S": [2.41]}, "band_gap_eV": {"HSE06": 1.87, "screened hybrid": 2.42, "r²SCAN+rVV10": 1.47, "rev-vdW-DF2": 1.45, "r²SCAN+rVV10 with spin–orbit coupling": 1.43}, "valence_band_from_the_vacuum_eV": {"HSE06": -6.02, "screened hybrid": -6.32, "r²SCAN+rVV10": -5.82, "rev-vdW-DF2": -5.87, "r²SCAN+rVV10 with spin–orbit coupling": -5.79}, "static_screening_length_in_r²SCAN+rVV10_Å": 39.2, "formation_energy_eV_per_formula_unit": {"HSE06": -2.7, "r²SCAN+rVV10": -2.51, "rev-vdW-DF2": -2.45}}, "formation_energy_when_neutral_eV": {"from fcc Au and α-S": {"HSE06": 3.79, "r²SCAN+rVV10": 3.93, "rev-vdW-DF2": 3.67}, "on the two limits": "They are lower bounds, since a guest's own compounds with the host's elements may form first, which can raise them by several eV.", "W-rich, with Au from fcc Au": {"HSE06": 2.44, "r²SCAN+rVV10": 2.68, "rev-vdW-DF2": 2.45}, "S-rich, with Au from fcc Au": {"HSE06": 3.79, "r²SCAN+rVV10": 3.93, "rev-vdW-DF2": 3.67}}, "charge_with_the_Fermi_level_at_mid_gap": {"HSE06": "0", "screened hybrid": "0", "r²SCAN+rVV10": "0", "rev-vdW-DF2": "0"}, "charges_stable_within_the_gap": {"HSE06": [1, 0, -1], "screened hybrid": [1, 0, -1]}, "charge_transition_levels": [{"transition": "(+1/0)", "from_the_vacuum_eV": {"HSE06": -5.27, "screened hybrid": -5.28, "r²SCAN+rVV10": -5.28, "rev-vdW-DF2": -5.32, "r²SCAN+rVV10 with spin–orbit coupling": -5.29}, "above_the_valence_band_eV": {"HSE06": 0.76, "screened hybrid": 1.04, "r²SCAN+rVV10": 0.54, "rev-vdW-DF2": 0.54, "r²SCAN+rVV10 with spin–orbit coupling": 0.5}, "below_the_conduction_band_eV": {"HSE06": 1.12, "screened hybrid": 1.38, "r²SCAN+rVV10": 0.93, "rev-vdW-DF2": 0.91, "r²SCAN+rVV10 with spin–orbit coupling": 0.92}}, {"transition": "(0/-1)", "from_the_vacuum_eV": {"HSE06": -4.28, "screened hybrid": -4.29, "r²SCAN+rVV10": -4.31, "rev-vdW-DF2": -4.33, "r²SCAN+rVV10 with spin–orbit coupling": -4.32}, "above_the_valence_band_eV": {"HSE06": 1.75, "screened hybrid": 2.04, "r²SCAN+rVV10": 1.51, "rev-vdW-DF2": 1.53, "r²SCAN+rVV10 with spin–orbit coupling": 1.48}, "below_the_conduction_band_eV": {"HSE06": 0.13, "screened hybrid": 0.39, "r²SCAN+rVV10": -0.04, "rev-vdW-DF2": -0.08, "r²SCAN+rVV10 with spin–orbit coupling": -0.05}}], "agreement_of_the_methods": "HSE06, r²SCAN+rVV10 and rev-vdW-DF2 agree on the sign of the formation energy from the elements, and span 0.26 eV, or 7% of the largest. HSE06, screened hybrid, r²SCAN+rVV10 and rev-vdW-DF2 agree on its charge at mid-gap. From the vacuum, the 4 functionals' (+1/0) levels span 0.05 eV, or 3% of HSE06's gap. From the vacuum, the 4 functionals' (0/-1) levels span 0.05 eV, or 3% of HSE06's gap.", "states": [{"charge": 1, "method": "HSE06", "net_spin_μB": 0, "structure": "One Au lies 0.45 Å outwards from a site of S, with 3 W at 2.74 Å.", "Bader_charges_e": ["Au -0.19"], "one_electron_levels_in_the_gap_eV": {"HSE06": ["1.37 (×2): empty, 60% on W, 27% on S, 13% on Au"], "r²SCAN+rVV10 with spin–orbit coupling": ["0.86 (×2): empty", "0.92 (×2): empty"]}, "charge_correction_eV": 0.81, "nearest_atoms": ["Au 0.00 0.00 1.99", "W 0.00 -1.88 -0.01", "W -1.63 0.94 -0.01", "W 1.63 0.94 -0.01", "S 0.00 0.00 -1.49", "S -3.21 0.00 1.54", "S 1.61 -2.78 1.54", "S 3.21 0.00 1.54", "S 1.60 2.78 1.54", "S -1.61 -2.78 1.54", "S -1.61 2.78 1.54"]}, {"charge": 0, "method": "HSE06", "net_spin_μB": 1, "structure": "One Au lies 0.41 Å outwards from a site of S, with 3 W at 2.71, 2.74 and 2.76 Å.", "largest_moments_μB": ["W 0.38", "W 0.31", "Au 0.12"], "Bader_charges_e": ["Au -0.25"], "one_electron_levels_in_the_gap_eV": {"HSE06": ["0.87: up, filled, 60% on W, 27% on S, 13% on Au", "1.61: up, empty, 64% on W, 25% on S, 11% on Au", "1.72: down, empty, 65% on W, 25% on S, 10% on Au", "1.81: down, empty, 64% on W, 26% on S, 10% on Au"], "r²SCAN+rVV10 with spin–orbit coupling": ["0.85: filled", "1.14: empty", "1.22: empty", "1.30: empty"]}, "nearest_atoms": ["Au 0.00 0.00 1.95", "W -0.01 -1.89 0.01", "W -1.68 0.89 -0.02", "W 1.69 0.90 -0.03", "S 0.00 -0.01 -1.48", "S 1.61 -2.79 1.54", "S -1.62 2.74 1.53", "S 1.62 2.74 1.53", "S -1.62 -2.80 1.55", "S 3.24 -0.03 1.54", "S -3.25 -0.04 1.54"]}, {"charge": -1, "method": "HSE06", "net_spin_μB": 2, "structure": "One Au lies 0.37 Å outwards from a site of S, with 3 W at 2.73 Å.", "largest_moments_μB": ["W 0.48", "W 0.48", "W 0.48", "Au 0.24", "W -0.05", "W -0.05", "W -0.05"], "Bader_charges_e": ["Au -0.31"], "one_electron_levels_in_the_gap_eV": {"HSE06": ["1.11 (×2): up, filled, 61% on W, 26% on S, 14% on Au", "0.11: down, filled, 58% on W, 41% on S"], "r²SCAN+rVV10 with spin–orbit coupling": ["0.09: filled", "1.05: filled", "1.09: filled"]}, "charge_correction_eV": 0.71, "nearest_atoms": ["Au 0.00 0.00 1.91", "W -1.68 0.97 -0.02", "W 0.00 -1.93 -0.02", "W 1.67 0.97 -0.02", "S 0.00 0.00 -1.47", "S -1.62 2.80 1.54", "S -3.23 0.00 1.54", "S 1.61 -2.80 1.54", "S 3.23 0.00 1.54", "S 1.62 2.80 1.54", "S -1.61 -2.80 1.54"], "next_states_found": [{"higher_by_eV": {"HSE06": 0.13}, "net_spin_μB": 0, "structure": "One Au lies 0.37 Å outwards from a site of S, with 3 W at 2.70, 2.73 and 2.76 Å. Its moments are opposed (a broken-symmetry state), so this isn't a true gap between multiplets."}]}], "run_times": ["r²SCAN+rVV10 single point in our DFT code (48 atoms): 14 s on 4 vCPUs (AMD EPYC).", "r²SCAN+rVV10 rough relaxations of the search, up to eight in turn, in our DFT code, 16 runs (48 atoms): 62 to 2,660 s each on 4 vCPUs (AMD EPYC 9755).", "relaxations with a learned potential, and not DFT (48 atoms): 4 s on one shared H100.", "r²SCAN+rVV10 single point in our DFT code, 5 runs (108 atoms): 24 to 126 s each on 16 vCPUs (AMD EPYC, AMD EPYC 9755, Intel Xeon 6975P-C).", "r²SCAN+rVV10 relaxation in our DFT code, 8 runs (108 atoms): 69 to 255 s each on 16 vCPUs (AMD EPYC 9755).", "HSE06 single point in our DFT code (108 atoms): 12 s on one H200.", "HSE06 relaxation in our DFT code, 6 runs (108 atoms): 13 to 24 s each on one H100.", "HSE06 search for a lower electronic state in our DFT code, 3 runs (108 atoms): 36 to 38 s each on one H100.", "r²SCAN+rVV10 search for a lower electronic state in our DFT code, 4 runs (108 atoms): 356 to 1,001 s each on 16 vCPUs (AMD EPYC 9755).", "screened hybrid single point in our DFT code (108 atoms): 218 s on 32 vCPUs (AMD EPYC).", "screened hybrid single point with a search for a lower electronic state in our DFT code, 3 runs (108 atoms): 43 to 91 s each on one H100.", "rev-vdW-DF2 single point in our DFT code (108 atoms): 20 s on 16 vCPUs (AMD EPYC).", "rev-vdW-DF2 relaxation with a search for a lower electronic state in our DFT code, 3 runs (108 atoms): 99 to 346 s each on 16 vCPUs (AMD EPYC 9755).", "r²SCAN+rVV10 spin–orbit single point in our DFT code (108 atoms): 127 s on 32 vCPUs (Intel Xeon).", "r²SCAN+rVV10 spin–orbit single point with a search for a lower electronic state in our DFT code, 3 runs (108 atoms): 23 to 36 s each on one H100."]}